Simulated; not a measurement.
{"formula": "NaAg2PdCl8", "space_group": "P2/m", "property": "relaxed structure and formation energy", "method": {"name": "r²SCAN", "program": "dft", "known_error": "On oxides and halides in our tests, it missed measured formation enthalpies by 0.07 eV per atom and volumes by 1% on average. Its competing phases and elements may have used any of our builds. Put on one zero, their energies agreed within 0.13 meV per atom in nine of ten, but about one magnetic run in fifty ended in another state."}, "notes": ["A learned potential took the relaxation's first steps, and DFT finished it. No distortion of lower symmetry was looked for, except any that an order of spins or orbitals brings, so the crystal may be unstable against one.", "The hull is built from a list of measured and predicted phases of these elements, in the same method. Most of those were relaxed by a learned potential and then loosely by DFT, which in a few left the potential's cell as it was.", "In our tests the cohesive energies of 22 transition metals missed by 0.4 eV per atom on average, and a compound carries its elements' errors in proportion.", "A label such as Cl1 counts that element's sites, in the structure's order.", "The formation energy is relative to bcc Na, fcc Ag, fcc Pd (ferromagnetic in r²SCAN, unlike the real metal; the moments lower that metal by about 10 meV per Pd atom) and Cl₂ molecules.", "Our list of phases has no other structure of this formula, so none was compared.", "Without a U, r²SCAN can turn an insulating oxide or halide with moments into a metal.", "r²SCAN can give a metal moments that are too large, or that the real one lacks, and can choose the wrong order."], "caution": "Some of these results are doubtful; see the notes after them.", "values": {"formation_energy_eV_per_atom": -0.8, "energy_above_hull_meV_per_atom": 43, "cohesive_energy_eV_per_atom": 2.57, "band_gap_eV": 0.0, "states_at_fermi_level_per_eV_per_atom": 0.15, "unenhanced_sommerfeld_coefficient_mJ_per_K2_per_mol_of_atoms": 0.34, "density_g_per_cm3": 3.69, "volume_Å3_per_atom": 23.57, "magnetic_order": "antiferromagnetic", "kind_of_order_is_decided_in_this_method": true, "net_moment_μB_per_formula_unit": 0.0, "dimensions_of_bonding": 3, "is_polar": false, "nearest_neighbours_Å": {"Pd–Cl": 2.34, "Ag–Cl": 2.52, "Na–Cl": 2.66}, "neighbours": {"Na": "6 Cl (2 at 2.66 and 4 at 2.74 Å) [NaCl₆ octahedron, angles 74 to 106°]", "Ag": "6 Cl (2 at 2.52, 2 at 2.60 and 2 at 2.80 Å) [AgCl₆ octahedron, uneven bonds, angles 79 to 99°]", "Pd": "6 Cl (4 at 2.34 and 2 at 2.43 Å) [PdCl₆ octahedron]", "Cl1": "2 Ag at 2.52 Å and 1 Na at 2.66 Å", "Cl2": "1 Pd at 2.43 Å and 2 Ag at 2.60 Å", "Cl3": "1 Pd at 2.34 Å, 1 Na at 2.74 Å and 1 Ag at 2.80 Å"}, "shortest_distances_of_other_pairs_Å": {"Ag–Ag": 3.8, "Na–Pd": 3.84}, "lowest_mixture_of_other_formulas": [{"formula": "Ag2PdCl6", "space_group": "Pnnm", "share_of_atoms": 0.375, "formation_energy_eV_per_atom": -0.628, "structure_is_from": "OQMD"}, {"formula": "Na2PdCl6", "space_group": "P2_1/c", "share_of_atoms": 0.375, "formation_energy_eV_per_atom": -1.265, "structure_is_from": "Alexandria"}, {"formula": "Ag3Cl5", "space_group": "C2/m", "share_of_atoms": 0.222, "formation_energy_eV_per_atom": -0.584, "structure_is_by_analogy": true}, {"formula": "Cl2", "space_group": "Cmce", "share_of_atoms": 0.028, "formation_energy_eV_per_atom": -0.108, "structure_is_from": "the Materials Project"}], "energy_above_that_mixture_meV_per_atom": 43}, "structure": {"cell": {"a": 5.952, "b": 7.682, "c": 6.196, "beta": 93.35}, "sites": [["Na", "1a", 0, 0, 0], ["Ag", "2l", 0.5, 0.2527, 0.5], ["Pd", "1b", 0, 0.5, 0], ["Cl", "2m", 0.264, 0, 0.3623], ["Cl", "2n", 0.2602, 0.5, 0.3169], ["Cl", "4o", 0.2148, 0.2842, 0.8416]], "relaxed_in": "r²SCAN", "before_relaxation": {"source": "a calculated one from the Alexandria database", "space_group": "P2/m", "cell": {"a": 6.073, "b": 7.754, "c": 6.292, "beta": 93.95}, "sites": [["Na", "1a", 0, 0, 0], ["Ag", "2l", 0.5, 0.2541, 0.5], ["Pd", "1b", 0, 0.5, 0], ["Cl", "2m", 0.2716, 0, 0.3597], ["Cl", "2n", 0.2686, 0.5, 0.3152], ["Cl", "4o", 0.2076, 0.2847, 0.8395]]}}, "notes_on_the_results": {"notes": ["The states at the Fermi level are averaged over about 0.1 eV. Its bands overlap so little that this average may be what gives it most of them, so they and the Sommerfeld coefficient are only rough.", "Through its 6 Cl, Na shares edges with 2 Pd, and corners with 8 Ag. Through its 6 Cl, Ag shares edges with 2 Ag, and corners with 4 Na and 4 Pd. Through its 6 Cl, Pd shares edges with 2 Na, and corners with 8 Ag.", "Any gap is under 0.05 eV, as the valence and conduction bands touch or nearly do."]}, "run_times": {"relaxation_and_ground_state": ["The learned potential PET-MAD, first guess at the structure, which DFT may not use (12 atoms): 18 s on 4 vCPUs (Intel Xeon).", "r²SCAN single point, 2 runs (12 atoms): 17 s (96 k-points, light settings) and 29 s (36 k-points, spin-polarised) on 4 vCPUs (Intel Xeon).", "r²SCAN single point, 15 runs (spin-polarised): from 8 s (12 atoms, 120 k-points, light settings) to 50 s (24 atoms, 168 k-points) on 16 vCPUs (Intel Xeon), summing to 6.1 min.", "r²SCAN relaxation (12 atoms, 144 k-points, spin-polarised, 6 steps): 67 s on 16 vCPUs (Intel Xeon).", "r²SCAN single point with band energies, 3 runs (24 atoms, 168 k-points, spin-polarised): from 81 s (bands at 40 k-points) to 4.0 min (bands at 156 k-points) on 16 vCPUs (Intel Xeon), summing to 6.8 min.", "Together these used 3.8 vCPU-hours."]}}